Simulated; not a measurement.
{"formula": "LaScW2C3", "space_group": "Cm", "property": "electric field gradients and quadrupole couplings", "method": {"name": "r²SCAN", "program": "dft", "known_error": "In our tests on 74 crystals, 83 quadrupole couplings of various elements lay typically 10% from the measured ones, and within 25% four times in five, though small ones can be far off."}, "notes": ["The gradients are for atoms at rest. Vzz is the tensor's principal value of largest size. A coupling is the size of eQVzz/h, for the isotope's tabulated quadrupole moment Q (Stone, IAEA, INDC(NDS)-0833, 2021). A site's number counts its element's sites in the structure's order.", "Spin–orbit coupling is left out, which can move the gradients at and beside W. In our tests it moved some heavy elements' by next to nothing, and Bi's in Bi₂Se₃ by over half.", "We haven't compared a gradient at W1 and W2 with measurement, so the known error doesn't cover it."], "values": {"sites": {"La": {"Vzz_1e21_V_per_m2": -14.1, "asymmetry": 0.7, "isotope": "139La", "quadrupole_coupling_size_MHz": 70.2, "highest_NQR_line_MHz": 14.2}, "Sc": {"Vzz_1e21_V_per_m2": 1.63, "asymmetry": 0.17, "Vzz_axis": "towards a neighbouring C", "isotope": "45Sc", "quadrupole_coupling_size_MHz": 8.65, "highest_NQR_line_MHz": 1.85}, "W1": {"Vzz_1e21_V_per_m2": -46.2, "asymmetry": 0.27}, "W2": {"Vzz_1e21_V_per_m2": -44.1, "asymmetry": 0.54}, "C1": {"Vzz_1e21_V_per_m2": -0.2, "asymmetry": 0.63}, "C2": {"Vzz_1e21_V_per_m2": -3.02, "asymmetry": 0.04}, "C3": {"Vzz_1e21_V_per_m2": 0.45, "asymmetry": 0.8}}}, "structure": {"cell": {"a": 11.918, "b": 3.333, "c": 5.773, "beta": 113.93}, "sites": [["La", "2a", 0, 0, 0], ["Sc", "2a", 0.2181, 0, 0.6448], ["W", "2a", 0.4383, 0, 0.4747], ["W", "2a", 0.7563, 0, 0.1167], ["C", "2a", 0.3466, 0, 0.0685], ["C", "2a", 0.6051, 0, 0.7715], ["C", "2a", 0.8428, 0, 0.5286]], "relaxed_in": "r²SCAN", "starting_structure": "a calculated one from the Open Quantum Materials Database"}, "ground_state": {"method": "r²SCAN", "program": "dft", "energy_above_hull_meV_per_atom": 106, "magnetic_order": "none"}, "notes_on_the_results": {"notes": ["At La, W1, W2, C1, C2 and C3, a coarser mesh of k-points may change the gradient by up to a quarter, or by 0.04 × 10²¹ V/m² where it is small."]}, "run_times": {"this_property": ["r²SCAN single point with electric field gradients, 2 runs (7 atoms): 30 s (1,980 k-points) and 52 s (4,200 k-points) on 16 vCPUs (Intel Xeon)."]}}